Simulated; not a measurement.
{"formula": "LaAgOTe", "space_group": "P4/nmm", "property": "electronic permittivity and Born charges", "method": {"name": "HSE06 perturbation theory, with the ions held, on the structure from r²SCAN", "program": "dft", "known_error": "In our tests of HSE06 on 19 crystals without moments, the electronic permittivity was typically 2% from the measured one, and at worst 35% too low."}, "notes": ["The indices and the reflectance, at normal incidence, hold well below the gap and above the vibrations, and the polarisability is by Clausius and Mossotti's relation. A single permittivity is a mean over directions, and the single index and the reflectance follow from the mean electronic permittivity. The principal indices are listed lowest first, and the birefringence is their spread.", "Tensors have x along a and y in the plane of a and b, and a Born tensor is that of the atom at its site's listed position, with a row for each direction of the field.", "The structure's stability wasn't tested in HSE06.", "The values leave out spin–orbit coupling.", "The remaining notes are on the crystal's structure and ground state.", "r²SCAN puts Cu's and Ag's filled d levels too high, so such a compound's gap is typically 0.6 to 1.1 eV too narrow, and can close.", "With spin–orbit coupling a gap in r²SCAN is usually too narrow, so it needn't be nearer the real one than the gap without."], "structure": {"origin_choice": 2, "cell": {"a": 4.236, "c": 9.983}, "sites": [["Ag", "2a", 0.75, 0.25, 0], ["La", "2c", 0.25, 0.25, 0.3838], ["O", "2b", 0.75, 0.25, 0.5], ["Te", "2c", 0.25, 0.25, 0.802]], "relaxed_in": "r²SCAN", "starting_structure": "a calculated one, made by putting other elements into a structure from the Materials Project or the Crystallography Open Database and relaxing it with the learned potential PET-OMat"}, "values": {"electronic_permittivity": 7.03, "refractive_index": 2.65, "principal_refractive_indices": [2.605, 2.673, 2.673], "birefringence": 0.068, "reflectance_below_the_gap": 0.204, "electronic_polarisability_Å3_per_formula_unit": 14.3, "electronic_permittivity_tensor": [[7.15, 0, 0], [0, 7.15, 0], [0, 0, 6.79]], "born_charges_e": [{"site": "Ag", "mean": 1.0, "tensor": [[1.04, 0, 0], [0, 1.04, 0], [0, 0, 0.92]]}, {"site": "La", "mean": 4.73, "tensor": [[4.63, 0, 0], [0, 4.63, 0], [0, 0, 4.95]]}, {"site": "O", "mean": -3.44, "tensor": [[-3.23, 0, 0], [0, -3.23, 0], [0, 0, -3.86]]}, {"site": "Te", "mean": -2.29, "tensor": [[-2.43, 0, 0], [0, -2.43, 0], [0, 0, -2.01]]}]}, "ground_state": {"method": "r²SCAN", "program": "dft", "energy_above_hull_meV_per_atom": 0, "magnetic_order": "none"}, "run_times": {"this_property": ["HSE06 single point (8 atoms, 32 k-points): 14 s on 16 vCPUs (AMD EPYC).", "HSE06 DFPT permittivity and Born charges with their ground state (8 atoms, 32 k-points, 400-point k-mesh for the field's response in a reduced basis, 864-point k-mesh for the sum of the electric susceptibility, 18-point k-mesh for the exact exchange in that response): 9.0 min on 32 vCPUs (AMD EPYC).", "Together these used 4.9 vCPU-hours."]}}